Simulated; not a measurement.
{"property": "adsorption energy", "adsorbate": "O2", "adsorbate_name": "oxygen", "adsorbate_formula": "O2", "surface": "bare IrO₂(110)", "series": ["Adsorption of oxidants on bare IrO₂(110), changing the oxidant", "Adsorption of O2 on the bare (110) faces of rutile oxides, changing the metal"], "definition": "The energy of the slab with one adsorbate, less those of the relaxed clean slab and the free adsorbate, so that a negative one means binding. It has no zero-point, thermal or spin–orbit term.", "method": "Plane-wave PAW DFT, with a dipole correction and Gaussian smearing of 0.2 eV, extrapolated to none. r²SCAN+rVV10 relaxed the slabs at a cutoff of 570 eV with a shifted 2×2 mesh, and their energies are single points with a Γ-centred 3×3 mesh. rev-vdW-DF2, vdW-DF2 and RPBE each relaxed the lowest structure and its references again, with no search of its own (so a looser form may be lower in it) and with the slab scaled to its own lattice, at 510 eV (570 for vdW-DF2). The free adsorbate is in a box, at Γ with 0.01 eV of smearing. The DFT code's cutoffs are the middle of a smooth edge, and its single points have its search for lower electronic states. Its runs with the adsorbate are spin-polarised, with a free moment.", "slab": "The slab was cut from the bulk crystal, with 3 trilayers. The lowest is held at the bulk's places. Its cell has 72 O and 36 Ir, and one adsorbate on one side, which is 0.83 per nm².", "search": "The learned potential PET-MAD with D3 and another learned potential proposed poses from 208 starts and 24 further moves. DFT took a few steps in 5 trials, and went on to relax 2. The search was for the whole molecule, and didn't look for its reactions, whose products may lie much lower. Starts were put in contact, so a barrier may lie between the gas and a structure here.", "known_errors": "Against 5 measured energies of small molecules on RuO₂, IrO₂ and TiN, r²SCAN+rVV10 failed our check. It missed them by 0.47 eV on average (41% of their mean), mostly binding too strongly. The other methods' errors in the energies were 31% in rev-vdW-DF2, 17% in vdW-DF2 and 36% in RPBE. Against the RPA on its own structures, on Cu, Ru, Mo and TiN, r²SCAN+rVV10 bound molecules more strongly by 0.42 eV on average (44%, in 38 cases), and atoms and radicals by 0.45 eV (12%, in 17). rev-vdW-DF2 did so by 21% and 13%. In 70 random cases, two searches that were at least as thorough as this one differed by over 0.05 eV in five (by up to 1.2 eV, or about 50%), and in a sixth only one of them found a minimum with the molecule whole. So a lower structure is missed in a few per cent or more. In 25 cases, 1.3 to 2 times the area moved the energy by 0.02 eV on average (1%), and 0.19 at most. On ten metallic faces two more held layers moved CO's and O's energies by 0.06 eV on average (2%), and by 0.13 at most.", "notes": ["This thin slab shears by about 0.2 Å across its rows, which a thick one may not."], "doubts": ["Some of these results are doubtful; see the notes after them."], "adsorption_energy_eV": {"r²SCAN+rVV10": -1.99, "rev-vdW-DF2": -2.08, "vdW-DF2": -1.58, "RPBE": -1.23}, "agreement": "The 4 functionals agree on the sign. They span 0.85 eV, or 43% of r²SCAN+rVV10's value.", "log10_of_the_desorption_rate_per_s": {"about": "Only an estimate, which takes the binding energy for the barrier. Its prefactor of 1e15 per second is assumed, and could be off by two or three powers of ten. Each 0.1 eV of error in the energy is about another, and r²SCAN+rVV10 mostly binds too strongly, so the true rate is probably higher, and may lie outside the range. A reaction may come first.", "150 °C": {"r²SCAN+rVV10": -9, "range_over_the_functionals": [-10, 0]}, "300 °C": {"r²SCAN+rVV10": -2, "range_over_the_functionals": [-3, 4]}}, "in_r²SCAN+rVV10": {"geometry": {"about": "A bond here is a distance within 0.4 Å of the sum of two covalent radii, or 0.3 Å with H.", "binding": "2 of its O are each bonded to 1 Ir of the surface.", "bonds_to_the_surface": {"adsorbate O to surface Ir (which had 5 O among its neighbours)": {"ang": [2.0, 2.0], "bond_index_ICOBI": [0.56, 0.56]}}, "height_of_its_lowest_O_over_the_outermost_O_ang": 0.65, "its_most_changed_bonds_free_and_adsorbed_ang": {"O–O": [[1.205, 1.366]]}, "largest_move_in_the_slab_but_for_H_ang": {"O": 0.33}, "shortest_distance_to_its_periodic_images_ang": 10.29}, "parts_of_the_energy_eV": {"straining_the_slab": 0.98, "straining_the_adsorbate": 0.71, "joining_the_two_in_those_shapes": -3.68}, "rVV10's_term_within_the_whole_eV": -0.21, "bader_charges_e": {"net_on_the_adsorbate's_atoms": -0.58, "at_its_closest_bonds_before_and_after": {"adsorbate O": [0.0, -0.29], "surface Ir (which had 5 O among its neighbours)": [1.64, 1.8]}}, "dipole_of_the_free_adsorbate_debye": 0.0, "work_function_clean_and_covered_eV": [6.08, 6.44], "d_band_centre_of_the_clean_site_from_the_fermi_level_eV": {"Ir": -1.92}, "moments_muB": {"free_adsorbate": 2.0, "clean_slab": 0.0, "slab_with_the_adsorbate": 2.07, "of_which_on_the_adsorbate_by_hirshfeld": -0.5, "largest_on_an_atom_of_the_slab": {"Ir": 0.28}}, "vibrations": {"about": "Harmonic and unscaled. The slab is fixed. Modes against the surface are rough, and those under 100 cm⁻¹ aren't listed.", "free_per_cm": [1627], "adsorbed_per_cm": [822, 680, 414, 341, 241, 184], "change_of_zero_point_energy_on_adsorption_eV": 0.07}, "structure": {"about": "In Å, from the slab's nearest atom, with z along the outward normal.", "cell_ang": [[11.395, 0.0, 0.0], [-4.374, 10.522, 0.0], [0.0, 0.0, 26.0]], "adsorbate": ["O -1.84 1.16 1.83", "O -0.71 0.40 1.83"], "nearest_atoms_of_the_slab": ["Ir 0.00 0.00 0.00", "Ir -2.49 1.66 0.00", "O -1.94 -0.21 -0.29", "O -0.55 1.87 -0.23", "O 0.68 -1.91 0.08", "O -4.51 1.55 0.08", "O -3.16 3.56 0.13", "O 2.01 0.11 0.13", "O -1.70 -2.67 1.18", "O -4.29 -0.94 1.18", "O -0.77 4.35 1.18", "O 1.83 2.62 1.18", "Ir -3.01 -1.82 0.00", "Ir 0.53 3.48 0.00"]}}, "as_the_other_functionals_relaxed_it": {"rev-vdW-DF2": {"lattice_longer_by_percent": 0.6, "bond_from_its_O_to_Ir_ang": 1.99}, "vdW-DF2": {"lattice_longer_by_percent": 3.3, "bond_from_its_O_to_Ir_ang": 2.04}, "RPBE": {"lattice_longer_by_percent": 1.7, "bond_from_its_O_to_Ir_ang": 2.01}}, "orbital_levels_from_the_vacuum_eV": {"about": "An empty level within 1.2 eV of the vacuum is left out.", "r²SCAN+rVV10": {"free_adsorbate": {"highest_filled": -7.38, "lowest_empty": -3.94}}}, "notes_on_the_results": {"doubts": ["In r²SCAN+rVV10, the DFT code gave the warning unconfirmed_state for the slab with the adsorbate."]}, "runs_below": "They are those on the slab with its adsorbate, and any that ran out of memory. The references' had like inputs, and are left out with their warnings. The first steps were stopped after six on purpose, which the DFT code can call a failure.", "run_times": ["relaxations with a learned potential, and not DFT (110 atoms): 34 s on one shared H100.", "search for poses with the learned potential PET-MAD-S 1.6.0 and D3 (110 atoms): 957 s on 16 vCPUs (AMD EPYC).", "r²SCAN+rVV10 first steps from several poses in the DFT code, 2 runs (110 atoms): 535 to 3,593 s each on 8 vCPUs (AMD EPYC).", "r²SCAN+rVV10 relaxation, 2 runs (110 atoms): 1,281 to 1,720 s each on 8 vCPUs (Intel Xeon).", "run in the DFT code that needed more memory, 3 runs: 287 to 1,281 s each on 8 vCPUs (AMD EPYC, Intel Xeon).", "r²SCAN+rVV10 forces at displaced structures, for vibrations, in the DFT code (110 atoms): 4,309 s on 16 vCPUs (Intel Xeon).", "run in the DFT code that needed more memory: 5,903 s on 16 vCPUs (Intel Xeon).", "r²SCAN+rVV10 single point (110 atoms): 2,675 s on 32 vCPUs (Intel Xeon).", "rev-vdW-DF2 relaxation (110 atoms): 471 s on 8 vCPUs (Intel Xeon).", "rev-vdW-DF2 single point (110 atoms): 111 s on 8 vCPUs (AMD EPYC).", "vdW-DF2 relaxation (110 atoms): 582 s on 16 vCPUs (Intel Xeon).", "vdW-DF2 single point (110 atoms): 167 s on 16 vCPUs (Intel Xeon).", "RPBE relaxation (110 atoms): 513 s on 8 vCPUs (Intel Xeon).", "RPBE single point (110 atoms): 44 s on 16 vCPUs (AMD EPYC)."]}